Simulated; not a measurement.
{"formula": "YMgRh4Al2", "space_group": "P4/mmm", "property": "relaxed structure and formation energy", "method": {"name": "r²SCAN", "program": "dft", "known_error": "On alloys and other crystals with few anions or none in our tests, it missed measured formation enthalpies by 0.05 eV per atom and volumes by 1.5% on average. Its competing phases and elements may have used any of our builds. Put on one zero, their energies agreed within 0.13 meV per atom in nine of ten, but about one magnetic run in fifty ended in another state."}, "notes": ["A learned potential took the relaxation's first steps, and DFT finished it. No distortion of lower symmetry was looked for, except any that an order of spins or orbitals brings, so the crystal may be unstable against one.", "The hull is built from a list of measured and predicted phases of these elements, in the same method. Most of those were relaxed by a learned potential and then loosely by DFT, which in a few left the potential's cell as it was.", "In our tests the cohesive energies of 22 transition metals missed by 0.4 eV per atom on average, and a compound carries its elements' errors in proportion.", "The states at the Fermi level are averaged over about 0.1 eV.", "A label such as Al1 counts that element's sites, in the structure's order.", "The formation energy is relative to hcp Y (ferromagnetic in r²SCAN, unlike the real metal; the moments lower that metal by about 40 meV per Y atom), hcp Mg, fcc Rh and fcc Al.", "Our list of phases has no other structure of this formula, so none was compared."], "structure": {"cell": {"a": 4.399, "c": 6.262}, "sites": [["Y", "1a", 0, 0, 0], ["Mg", "1d", 0.5, 0.5, 0.5], ["Rh", "4i", 0, 0.5, 0.264], ["Al", "1b", 0, 0, 0.5], ["Al", "1c", 0.5, 0.5, 0]], "relaxed_in": "r²SCAN", "before_relaxation": {"source": "a calculated one from the Open Quantum Materials Database", "space_group": "P4/mmm", "cell": {"a": 4.435, "c": 6.319}, "sites": [["Y", "1a", 0, 0, 0], ["Mg", "1d", 0.5, 0.5, 0.5], ["Rh", "4i", 0, 0.5, 0.2644], ["Al", "1b", 0, 0, 0.5], ["Al", "1c", 0.5, 0.5, 0]]}}, "values": {"formation_energy_eV_per_atom": -0.902, "energy_above_hull_meV_per_atom": 75, "cohesive_energy_eV_per_atom": 5.25, "band_gap_eV": 0.0, "states_at_fermi_level_per_eV_per_atom": 0.23, "unenhanced_sommerfeld_coefficient_mJ_per_K2_per_mol_of_atoms": 0.55, "density_g_per_cm3": 7.93, "volume_Å3_per_atom": 15.15, "magnetic_order": "none", "dimensions_of_bonding": 3, "is_polar": false, "nearest_neighbours_Å": {"Mg–Rh": 2.65, "Rh–Al": 2.65, "Y–Rh": 2.75}, "neighbours": {"Y": "8 Rh at 2.75 Å and 6 Al (4 at 3.11 and 2 at 3.13 Å)", "Mg": "8 Rh at 2.65 Å and 6 Al (4 at 3.11 and 2 at 3.13 Å)", "Rh": "2 Mg at 2.65 Å, 4 Al (2 at 2.65 and 2 at 2.75 Å), 2 Y at 2.75 Å and 5 Rh (1 at 2.96 and 4 at 3.11 Å)", "Al1": "8 Rh at 2.65 Å, 4 Mg at 3.11 Å and 2 Y at 3.13 Å", "Al2": "8 Rh at 2.75 Å, 4 Y at 3.11 Å and 2 Mg at 3.13 Å"}, "lowest_mixture_of_other_formulas": [{"formula": "MgRh3Al2", "space_group": "P-3m1", "share_of_atoms": 0.75, "formation_energy_eV_per_atom": -1.011, "structure_is_by_analogy": true}, {"formula": "YRh", "space_group": "Pm-3m", "share_of_atoms": 0.25, "formation_energy_eV_per_atom": -0.874, "structure_is_from": "the Materials Project"}], "energy_above_that_mixture_meV_per_atom": 75}, "notes_on_the_results": {"notes": ["No lower state came from starting with parallel spins."]}, "run_times": {"relaxation_and_ground_state": ["The learned potential PET-MAD, first guess at the structure, which DFT may not use (8 atoms): 14 s on 4 vCPUs (AMD EPYC).", "r²SCAN single point, 5 runs (8 atoms): from 6 s (256 k-points, light settings) to 15 s (720 k-points) on 4 vCPUs, summing to 50 s.", "r²SCAN relaxation (8 atoms, 294 k-points, 5 steps): 12 s on 4 vCPUs (Intel Xeon).", "r²SCAN single point with band energies (8 atoms, 392 k-points, bands at 186 k-points): 17 s on 4 vCPUs (AMD EPYC).", "Together these used 6.2 vCPU-minutes."]}}